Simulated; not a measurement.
{"formula": "K2FeF6", "space_group": "C2/m", "property": "electric field gradients and quadrupole couplings", "method": {"name": "r²SCAN+U (U = 2.5 eV on Fe)", "program": "dft", "known_error": "In our tests on 74 crystals, none a known magnet or with a U, 83 quadrupole couplings lay typically 10% from the measured ones, but small ones can be far off, and in four salts with nearly degenerate d orbitals Fe's Mössbauer splittings were mostly 1.6 to 3 times too large."}, "notes": ["The gradients are for atoms at rest. Vzz is the tensor's principal value of largest size. A coupling is the size of eQVzz/h, for the isotope's tabulated quadrupole moment Q (Stone, IAEA, INDC(NDS)-0833, 2021). A site's number counts its element's sites in the structure's order.", "The gradients are those of the magnetic state, whose order, uneven filling of the orbitals or slight distortion can give a site a gradient or an asymmetry that the structure's symmetry forbids. Where it makes a site's atoms differ, the largest is given. An NQR line leaves out the hyperfine field of that order, which would split it.", "The remaining notes are on the crystal's structure and ground state.", "In our tests on five chlorides and bromides, the gap in r²SCAN with a U was up to 1.5 eV too narrow. We have tested no fluoride, whose gap may be several eV too narrow.", "r²SCAN+U can choose the wrong magnetic order, or give one to a crystal that really has none.", "With a U, an order of the d orbitals can distort a crystal far more than it really does."], "caution": "The crystal's structure or ground state is in some doubt; see the notes after the results.", "values": {"sites": {"K": {"Vzz_1e21_V_per_m2": -0.4, "asymmetry": 0.24, "Vzz_axis": "along b (towards a neighbouring F)", "isotope": "39K", "quadrupole_coupling_size_MHz": 0.588, "highest_NQR_line_MHz": 0.297}, "Fe": {"Vzz_1e21_V_per_m2": -7.71, "asymmetry": 0.17}, "F1": {"Vzz_1e21_V_per_m2": 7.49, "asymmetry": 0.14}, "F2": {"Vzz_1e21_V_per_m2": 15.9, "asymmetry": 0.08}}}, "structure": {"cell": {"a": 9.987, "b": 5.513, "c": 4.602, "beta": 90.46}, "sites": [["K", "4i", 0.3256, 0, 0.7109], ["Fe", "2a", 0, 0, 0], ["F", "4i", 0.1676, 0, 0.2184], ["F", "8j", 0.0696, 0.2334, 0.7751]], "relaxed_in": "r²SCAN+U (U = 2.5 eV on Fe)", "starting_structure": "a calculated one, made by putting other elements into a structure from the Materials Project or the Crystallography Open Database and relaxing it with the learned potential PET-OMat"}, "ground_state": {"method": "r²SCAN+U", "program": "dft", "energy_above_hull_meV_per_atom": 0, "magnetic_order": "ferromagnetic", "kind_of_order_is_decided_in_this_method": false}, "notes_on_the_results": {"notes": ["The remaining notes are on the crystal's structure and ground state.", "The crystal's relaxation began in space group P-3m1 with 9 atoms in the primitive cell, and didn't keep that symmetry.", "The magnetic order is undecided, since the lowest states are too close to rank with confidence.", "The electrons with a U may settle in several states, and this is the lowest that a search found in this cell."]}, "run_times": {"this_property": ["r²SCAN+U single point with electric field gradients (9 atoms, 384 k-points, spin-polarised): 43 s on 16 vCPUs (Intel Xeon)."]}}